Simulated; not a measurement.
{"material": "amorphous Si₅₈Mg₄₂ oxide", "nominal_atomic_percent": {"Mg": 16.28, "O": 61.24, "Si": 22.48}, "how_its_cells_were_made": "The learned potential PET-MAD-S 1.6 cooled 6 melts of about 98 atoms (starting temperature 3600 to 4200 K) at 78 to 93 K/ps, with its pressure corrected to DFT's, to 45% of their starting temperature, and then to 300 K in a few ps. VASP, in r²SCAN+rVV10 without spin, then relaxed each glass's atoms and volume at 0 K. Springs kept the hot anions from pairing. So fast a quench leaves more disorder than a real glass has, and the composition may really crystallise or unmix.", "cell": "Number 5 of 6. One cell's values scatter about the glass's.", "atoms_in_the_cell": {"Mg": 16, "O": 60, "Si": 22}, "structure": {"method": "A learned potential's quench, last relaxed in r²SCAN+rVV10 by our DFT code.", "cubic_cell_side_angstrom": 10.641, "positions_angstrom": {"Mg": [[9.29, 0.81, 7.55], [4.17, 8.67, 7.1], [8.33, 6.84, 2.15], [2.57, 2.2, 1.63], [9.77, 6.39, 7.34], [6.22, 4.34, 8.04], [6.2, 1.11, 6.54], [0.67, 9.41, 7.98], [5.66, 4.15, 2.72], [0.13, 6.82, 10.04], [4.64, 6.26, 5.7], [4.17, 1.6, 8.89], [0.78, 10.45, 0.15], [8.18, 3.23, 6.07], [4.2, 0.03, 0.62], [8.41, 3.38, 1.7]], "O": [[9.96, 5.35, 8.95], [7.32, 0.26, 7.94], [5.94, 8.52, 8.36], [9.69, 7.44, 5.52], [5.34, 0.1, 9.65], [2.42, 5.29, 8.41], [0.24, 0.03, 1.91], [4.48, 2.19, 4.53], [6.69, 5.88, 9.42], [7.55, 1.49, 5.19], [8.1, 4.15, 10.51], [6.35, 6.92, 0.92], [4.02, 2.15, 0.2], [8.88, 8.9, 1.83], [8.93, 6.99, 0.27], [5.61, 4.33, 0.63], [0.37, 0.61, 8.72], [1.38, 1.74, 0.18], [3.55, 10.46, 4.84], [8.05, 3.59, 8.01], [9.79, 9.75, 6.76], [0.58, 3.49, 4.23], [9.88, 2.16, 6.21], [5.18, 4.75, 4.57], [7.57, 6.87, 4.12], [8.23, 7.41, 7.84], [7.68, 9.21, 5.04], [2.57, 9.86, 10.32], [1.82, 1.6, 5.8], [10.26, 9.0, 10.03], [4.25, 0.94, 7.04], [3.09, 7.04, 6.54], [5.9, 6.09, 7.16], [10.26, 3.71, 1.84], [5.36, 8.09, 5.49], [8.46, 0.63, 2.8], [6.04, 3.12, 6.46], [9.81, 5.78, 3.44], [4.24, 8.48, 0.84], [10.05, 9.58, 4.12], [2.4, 9.82, 7.07], [1.01, 4.01, 6.67], [5.9, 0.29, 3.57], [2.18, 2.62, 8.5], [6.96, 2.66, 2.85], [1.78, 7.3, 0.35], [0.85, 7.38, 8.06], [8.84, 5.06, 5.83], [3.59, 0.7, 2.37], [3.08, 4.72, 0.29], [3.58, 3.71, 2.52], [10.12, 2.84, 9.36], [3.34, 7.75, 8.95], [7.61, 9.41, 10.2], [7.46, 5.11, 1.97], [1.57, 5.39, 2.55], [5.82, 8.3, 2.98], [4.68, 3.58, 8.92], [3.56, 3.92, 6.42], [4.12, 6.28, 2.29]], "Si": [[6.55, 8.2, 4.46], [4.81, 3.47, 5.47], [7.23, 1.27, 3.64], [9.63, 10.15, 2.67], [2.38, 6.83, 7.95], [4.35, 0.74, 3.77], [0.86, 2.02, 9.36], [9.28, 9.06, 5.43], [8.9, 8.62, 0.15], [0.63, 2.75, 5.69], [2.89, 8.28, 10.47], [9.07, 4.05, 9.18], [2.37, 3.95, 7.53], [5.12, 7.47, 1.77], [6.93, 5.37, 0.37], [2.9, 0.44, 6.21], [6.75, 7.02, 8.18], [3.03, 5.09, 1.91], [6.59, 9.93, 9.04], [4.32, 3.71, 10.48], [8.94, 6.2, 4.76], [0.25, 4.54, 3.01]]}}, "density": {"method": "The volume that VASP's r²SCAN+rVV10 gave after the learned potential's quench.", "known_error": "It was 4% from the measured density (root mean square) in 45 oxide glasses and dense films.", "g_per_cm3": 2.71}, "thermal_conductivity": {"method": "Calculated by the harmonic theory of Allen and Feldman, in r²SCAN+rVV10 without spin, by our plane-wave PAW DFT code. That relaxed the cell's atoms again at its volume, to 0.003 eV/Å, and found its force constants by perturbation theory, at 500 eV and Γ. They were interpolated to 4×4×4 wavevectors, with the long-ranged forces of the Born charges. A mode's diffusivity sums its couplings to the others by the heat flux, and we gave that sum's delta function a Gaussian's standard deviation of 1.5 meV, which is four spacings of the lower half of the modes. The modes have Bose–Einstein statistics, and the structure is frozen at every temperature. Anharmonicity, the long free paths of sound waves, any electrons' heat and a film's interfaces are left out.", "known_error": "It usually reads low, and it failed its check on films. For about 55 bulk oxide glasses at room temperature, it gave a median 0.8 of the measured value, and 0.65 to 1.1 for eight in ten. About a quarter of those were measured as diffusivities, which we multiplied by our own heat capacities. For 19 oxide and nitride films the median was 0.8 too, but that range was 0.5 to 1.6, and it predicted the changes between one laboratory's films no better than assuming none. In–Zn and In–Ga–Zn oxides read 0.45 to 0.75, and no oxide of Hf or Zr could be checked. Other temperatures are nearly unchecked, and the cold values can be much lower still, as Si₃N₄'s was at 100 K.", "at_300_k_w_per_m_k": 1.07, "along_x_y_and_z_at_300_k_w_per_m_k": [1.11, 0.998, 1.12], "by_temperature_w_per_m_k": {"100 K": 0.499, "150 K": 0.727, "200 K": 0.884, "250 K": 0.995, "300 K": 1.07, "400 K": 1.18, "500 K": 1.24, "600 K": 1.28}}, "dielectric_response": {"method": "Perturbation theory in r²SCAN+rVV10 by our DFT code, on a shifted 2×2×2 mesh, with the ions' part from the harmonic modes at Γ. One soft mode can dominate that part in a cell.", "known_error": "These weren't themselves checked against measurements. In 356 oxide cells both constants were a median 2% above those of a method in VASP, whose static constant erred by about 25% against measured oxides. That one was 1.6 to 1.8 times too high for five of nine films with much La or Zr, and only 0.4 to 0.6 of the four highest measured constants, those of Nb₂O₅, SrTa₂O₆, LaLuO₃ and a bismuth borate.", "electronic_dielectric_constant": 2.5, "static_dielectric_constant": 6.27, "mean_born_charges_e": {"Mg": 2.03, "O": -1.7, "Si": 3.16}}, "run_times": ["r²SCAN+rVV10 relaxation, perturbation theory with a field and Allen–Feldman sums in our DFT code (98 atoms): 385 s on 16 vCPUs (AMD EPYC)."]}